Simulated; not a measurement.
{"formula": "CaH2P2O7", "space_group": "C2/c", "property": "point defect", "of": {"defect": "Li on Ca's site"}, "method": {"name": "r²SCAN supercell at one k-point, searched from several starting structures in PBEsol, corrected for its size, and set against HSE06's band edges", "program": "VASP 6.6.1, with our DFT code for the band edges and the permittivity, and pydefect 0.10.1 for the correction", "known_error": "Twenty-four acceptors' levels were 0.26 eV from measured ones on average, and mostly too deep, and localised holes were up to 0.8 eV too deep; formation energies were 0.5 eV off for Schottky and Frenkel pairs, nearly all in halides, and a like calculation of neutral oxygen vacancies was 0.8 eV off."}, "notes": ["Charges from +3 to −1 were calculated, in a supercell of 96 atoms whose images lie 10.9 Å apart. There, at one mean-value k-point, away from Γ, VASP relaxed 15 defect structures with PBEsol, and then, with r²SCAN, the best at each charge that the defect held. A relaxation stops, often at its first step in the second functional, once it is predicted to gain under 4 meV more in the first or 8 meV in the second, and that gain is counted. One that runs out of steps may have up to 50 meV left. The size correction (after Kumagai and Oba) uses a static permittivity of 5.0 to 7.0 by axis.", "The remaining notes are on the crystal's structure and ground state.", "The gap in r²SCAN is typically 20 to 30% too narrow, by our tests."], "caution": "Some of these results are doubtful; see the notes after them.", "values": {"host_band_gap_eV": 7.7, "stable_charges": [0, -1], "further_charges_may_be_stable": true, "transition_levels": [{"charges": "0/-1", "above_valence_band_eV": 2.54, "below_conduction_band_eV": 5.16, "kind": "hole localised at the defect"}], "formation_energy_with_fermi_level_at_valence_band_top_eV": {"0": 1.13, "-1": 3.67}, "formation_energy_with_fermi_level_in_mid_gap_eV": -0.18, "growth_for_these_energies": {"favours_the_defect": "most", "chemical_potentials_from_elements_at_0_K_eV": {"Li": -3.97, "Ca": -7.88}, "in_equilibrium_with": ["O₂ gas at 1000 K and 1 bar", "solid H₃PO₄ from the Materials Project", "solid CaH₂P₄O₁₂ from the Materials Project", "solid Li₄HP₅O₁₅ from the Materials Project"]}, "unpaired_electrons": {"0": 1, "-1": 0}, "capture_of_a_carrier": {"charge_before": 0, "captures": "electron", "zero_phonon_line_eV": 5.16, "relaxation_energy_eV": 1.84, "mean_phonon_energy_meV": 100, "huang_rhys_factor": 18.5, "classical_barrier_to_nonradiative_capture_eV": 1.5, "emission_peak_if_radiative_eV": 3.32, "emission_width_at_300_K_eV": 1.03}}, "structure": {"cell": {"a": 7.355, "b": 8.094, "c": 9.81, "beta": 100.97}, "sites": [["Ca", "4a", 0, 0, 0], ["H", "8f", 0.2138, 0.293, 0.1509], ["P", "8f", 0.1643, 0.3849, 0.6907], ["O", "4e", 0, 0.5252, 0.25], ["O", "8f", 0.0918, 0.24, 0.6049], ["O", "8f", 0.1949, 0.1728, 0.174], ["O", "8f", 0.2433, 0.0206, 0.8755]], "relaxed_in": "r²SCAN", "starting_structure": "a calculated one from the Materials Project"}, "ground_state": {"method": "r²SCAN", "program": "our DFT code", "energy_above_hull_meV_per_atom": 0, "magnetic_order": "none"}, "notes_on_the_results": {"notes": ["Aligned by the mean electrostatic potential, HSE06's valence-band top lies 0.83 eV below r²SCAN's, and its conduction-band bottom 0.35 eV above r²SCAN's, whose gap is 6.52 eV with the supercell's settings. Unless it is said below, a deep level stays put while those edges move, so its depth changes by that edge's shift.", "At the level (0/−1) the hole is localised on a single O (one with 1 Li and 1 P neighbours). Its energy is taken from the orbital that it empties, in the distorted cell with that orbital filled, since r²SCAN would spread it out, and moves with the valence-band top from r²SCAN to HSE06. It isn't known whether the defect can turn positive, since no starting structure put a second hole into the first one's distortion.", "At a charge of −1, it has 6 O at 2.13 to 2.44 Å, where Ca had 6 O at 2.24 to 2.45 Å. At a charge of 0 the defect has the localised hole. 79% of its orbital is on one O, with 13% on another O nearby. The first O's bond to P, of 1.47 Å, lengthens by 0.10 Å, and its bond to Li, of 2.13 Å, lengthens by 0.49 Å. The O moves 0.21 Å relative to those neighbours. Another bond of 1.55 Å, between one H and one O, shortens by 0.51 Å.", "At a charge of 0 the defect can capture an electron from the conduction-band bottom, which frees 5.16 eV. The atoms then move, by 2.9 amu^½ Å in mass-weighted distance, and give 1.84 eV to phonons, so the emission peaks at 3.32 eV. Of that relaxation, 0.43 eV is the correction for the cell's size, mostly for the ions' polarisation beyond it. The motion and its forces are only those within the cell. By the forces that set off that motion, the phonons' mean energy is 100 meV, and so the Huang–Rhys factor is 18. That makes the band 1.01 eV wide at half its height in the cold, and 1.03 eV at 300 K. The two states' parabolas cross 1.5 eV up, which is the classical barrier to capture without light. Any error in HSE06's gap passes into these energies. Stiff modes rule the phonons' mean energy, so the Huang–Rhys factor is a lower bound. The electron is taken from its band's edge, though by this method it first traps itself in this crystal, by 1.49 eV, which would lower the zero-phonon line by as much. In our tests in GaN, this method's emission peaks were 0.15 to 0.9 eV too low.", "By this method a hole also traps itself in the perfect crystal, by 1.43 eV, so no more than the rest of its depth binds it to the defect.", "With the Fermi level at the valence-band top, the formation energy is 2.51 eV at a charge of +1. By these runs that charge is never stable, and in a larger cell the defect may not keep it.", "H₂ and O₂ are taken as no richer than at 1000 K and 1 bar, and all else is at 0 K. With the Fermi level less than 4.03 eV below the conduction-band bottom its energy is below zero, so it would form until it had pushed the Fermi level back.", "Only the nearest neighbours are listed, so longer bonds may be left out. HSE06 often makes so wide a gap too narrow, by a few tenths of an eV or, in the widest, by over 2 eV, so levels may lie further from one edge or both than is given, and one just inside the true gap may be missed. The edges' error also passes into the formation energies of charged states, and of those with a shallow or localised carrier."]}, "run_times": {"this_property": ["Our DFT code, r²SCAN single point (24 atoms, 30 k-points): 14 s on 4 vCPUs (AMD EPYC).", "Our DFT code, HSE06 single point with band energies (24 atoms, 18 k-points, bands at 1 k-point): 42 s on 16 vCPUs (AMD EPYC).", "Our DFT code, r²SCAN single point with band energies (24 atoms, 75 k-points, bands at 4 k-points): 4 s on 16 vCPUs (AMD EPYC).", "Our DFT code, r²SCAN DFPT Γ-point phonons, permittivity and Born charges with their ground state (24 atoms, 30 k-points, further k-points of its own for the field's response): 35 s on 16 vCPUs (AMD EPYC).", "pydefect, finite-size charge corrections, 21 runs: 1 to 4 s each on 4 vCPUs, summing to 56 s.", "Its runs, timed or not, include those on the perfect crystal, and any on an element, but not those behind its hull of competing phases."]}}